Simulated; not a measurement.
{"formula": "Mg2Co5Ge4", "space_group": "Fmmm", "property": "relaxed structure and formation energy", "method": {"name": "r²SCAN", "program": "dft", "known_error": "On magnetic metals in our tests, it missed measured formation enthalpies by 0.08 eV per atom and volumes by 2% on average. Its competing phases and elements may have used any of our builds. Put on one zero, their energies agreed within 0.13 meV per atom in nine of ten, but about one magnetic run in fifty ended in another state."}, "notes": ["A learned potential took the relaxation's first steps, and DFT finished it. No distortion of lower symmetry was looked for, except any that an order of spins or orbitals brings, so the crystal may be unstable against one.", "The hull is built from a list of measured and predicted phases of these elements, in the same method. Most of those were relaxed by a learned potential and then loosely by DFT, which in a few left the potential's cell as it was.", "In our tests the cohesive energies of 22 transition metals missed by 0.4 eV per atom on average, and a compound carries its elements' errors in proportion.", "The states at the Fermi level are averaged over about 0.1 eV.", "A label such as Co1 counts that element's sites, in the structure's order.", "The formation energy is relative to hcp Mg, ferromagnetic fcc Co (lower in r²SCAN than its usual form) and diamond Ge.", "Our list of phases has no other structure of this formula, so none was compared.", "r²SCAN puts the magnetic metals Cr, Fe and Co too low in energy beside many of their compounds, so one that has been made can seem unstable, most of all where that element is among its competing phases. In our tests, the formation energies of CoSb, Co₂P, Zr₂Co, HfCo₂, FeGe, FeSi and Cr₃Si lay about 0.1 to 0.2 eV per atom above measured ones, but those of Pt's alloys with Cr or Fe (CrPt₃, FePt, FePt₃ and Fe₃Pt) lay about as far below.", "r²SCAN can give a metal moments that are too large, or that the real one lacks, and can choose the wrong order."], "caution": "Some of these results are doubtful; see the notes after them.", "values": {"formation_energy_eV_per_atom": -0.008, "energy_above_hull_meV_per_atom": 145, "cohesive_energy_eV_per_atom": 3.88, "band_gap_eV": 0.0, "states_at_fermi_level_per_eV_per_atom": 0.44, "unenhanced_sommerfeld_coefficient_mJ_per_K2_per_mol_of_atoms": 1.04, "density_g_per_cm3": 6.49, "volume_Å3_per_atom": 14.73, "magnetic_order": "ferrimagnetic", "kind_of_order_is_decided_in_this_method": false, "net_moment_μB_per_formula_unit": 0.98, "dimensions_of_bonding": 3, "is_polar": false, "nearest_neighbours_Å": {"Co–Ge": 2.29, "Mg–Ge": 2.93}, "neighbours": {"Mg": "6 Ge (4 at 2.93 and 2 at 3.01 Å), 10 Co (4 at 2.97, 2 at 2.98 and 4 at 3.28 Å) and 1 Mg at 3.08 Å", "Co1": "4 Ge at 2.35 Å, 4 Co at 2.54 Å and 4 Mg at 2.98 Å", "Co2": "4 Ge at 2.40 Å, 4 Co (2 at 2.54 and 2 at 2.55 Å) and 4 Mg at 2.97 Å", "Co3": "4 Ge at 2.29 Å, 2 Co at 2.55 Å and 4 Mg at 3.28 Å", "Ge": "5 Co (2 at 2.29, 1 at 2.35 and 2 at 2.40 Å), 3 Ge (1 at 2.82 and 2 at 3.00 Å) and 3 Mg (2 at 2.93 and 1 at 3.01 Å)"}, "lowest_mixture_of_other_formulas": [{"formula": "MgCoGe", "space_group": "P4/nmm", "share_of_atoms": 0.545, "formation_energy_eV_per_atom": -0.212, "structure_is_from": "the Materials Project"}, {"formula": "CoGe", "space_group": "Pnma", "share_of_atoms": 0.364, "formation_energy_eV_per_atom": -0.104, "structure_is_by_analogy": true}, {"formula": "Co", "share_of_atoms": 0.091}], "energy_above_that_mixture_meV_per_atom": 145}, "structure": {"cell": {"a": 5.094, "b": 8.807, "c": 14.45}, "sites": [["Mg", "8i", 0, 0, 0.3936], ["Co", "4a", 0, 0, 0], ["Co", "8e", 0.25, 0.25, 0], ["Co", "8f", 0.25, 0.25, 0.25], ["Ge", "16m", 0, 0.16, 0.1299]], "relaxed_in": "r²SCAN", "before_relaxation": {"source": "a calculated one from the Alexandria database", "space_group": "Fmmm", "cell": {"a": 5.223, "b": 8.937, "c": 14.145}, "sites": [["Mg", "8i", 0, 0, 0.3946], ["Co", "4a", 0, 0, 0], ["Co", "8e", 0.25, 0.25, 0], ["Co", "8f", 0.25, 0.25, 0.25], ["Ge", "16m", 0, 0.1588, 0.1299]]}}, "notes_on_the_results": {"notes": ["The magnetic order is undecided, since the lowest states are too close to rank with confidence."]}, "run_times": {"relaxation_and_ground_state": ["The learned potential PET-OMat, first guess at the structure, which DFT may not use (11 atoms): 12 s on 4 vCPUs (AMD EPYC).", "r²SCAN single point, 9 runs (11 atoms): from 19 s (245 k-points, light settings) to 74 s (245 k-points, spin-polarised, light settings) on 4 vCPUs (Intel Xeon), summing to 6.2 min.", "r²SCAN single point, 10 runs (spin-polarised): from 14 s (11 atoms, 600 k-points) to 1.7 min (22 atoms, 108 k-points, light settings) on 16 vCPUs, summing to 10 min.", "r²SCAN relaxation, 7 runs: from 9 s (11 atoms, 240 k-points, 5 steps) to 3.4 min (22 atoms, 120 k-points, spin-polarised, 13 steps) on 16 vCPUs (Intel Xeon), summing to 8.8 min.", "r²SCAN single point, 2 runs (22 atoms, 120 k-points, spin-polarised, light settings): 46 s to 4.2 min each on 16 vCPUs.", "r²SCAN single point with band energies (11 atoms, 600 k-points, bands at 254 k-points, spin-polarised): 20 s on 16 vCPUs (AMD EPYC).", "Together these used 6.9 vCPU-hours."]}}